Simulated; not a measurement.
{"property": "adsorption energy", "adsorbate": "CF2", "adsorbate_name": "difluorocarbene", "adsorbate_formula": "CF2", "surface": "graphite(0001)", "series": ["Adsorption of CF2 on layered materials, changing the material"], "definition": "The energy of the slab with one adsorbate, less those of the relaxed clean slab and the free adsorbate, so that a negative one means binding. It has no zero-point, thermal or spin–orbit term.", "method": "Plane-wave PAW DFT, with a dipole correction and Gaussian smearing of 0.2 eV, extrapolated to none. r²SCAN+rVV10 relaxed the slabs at a cutoff of 570 eV with a shifted 3×3 mesh. rev-vdW-DF2 and RPBE-D3 are self-consistent single points on those structures, at 510 eV. D3 is the dftd3 library's, with zero damping for RPBE. The free adsorbate is in a box, at Γ with 0.01 eV of smearing. The DFT code's cutoffs are the middle of a smooth edge, and its single points have its search for lower electronic states. The slab's runs have no spin.", "slab": "The slab was cut from the bulk crystal, with 3 sheets. The lowest 2 are held. Its cell has 150 C, and one adsorbate on one side, which is 0.77 per nm².", "search": "The learned potential PET-MAD with D3 and another learned potential proposed poses from 208 starts and 24 further moves. DFT took a few steps in 10 trials, and went on to relax 5. The search was for the whole molecule, and didn't look for its reactions, whose products may lie much lower. Starts were put in contact, so a barrier may lie between the gas and a structure here.", "known_errors": "Against 9 measured energies of hydrocarbons, N₂ and CO on graphite or graphene, r²SCAN+rVV10 passed our check. It missed them by 0.01 eV on average (3% of their mean), and changes between like cases by 0.02 eV (7%). The other methods' errors in the energies were 6% in rev-vdW-DF2 and 6% in RPBE-D3. None of those adsorbates had F, so this case counts as unchecked. In 76 adsorptions of molecules on silicon and, less often, its oxide and nitride, mostly weak ones, the mean differences from our values corrected to CCSD(T) were 8% (0.05 eV) for r²SCAN+rVV10, 10% for rev-vdW-DF2, 12% for ωB97M-V, 15% for RPBE-D3 and 17% for HSE06-D3. In 70 random cases, two searches that were at least as thorough as this one differed by over 0.05 eV in five (by up to 1.2 eV, or about 50%), and in a sixth only one of them found a minimum with the molecule whole. So a lower structure is missed in a few per cent or more. In 25 cases, 1.3 to 2 times the area moved the energy by 0.02 eV on average (1%), and 0.19 at most. In 27 cases on nine crystalline faces, a slab half as thick again moved it by 0.01 eV on average (1%) and 0.08 at most, but on rutile TiO₂(110) the thickness moved it by up to 0.3 eV (12%).", "adsorption_energy_eV": {"r²SCAN+rVV10": -0.23, "rev-vdW-DF2": -0.19, "RPBE-D3": -0.13}, "agreement": "The 3 functionals agree on the sign. They span 0.10 eV, or 43% of r²SCAN+rVV10's value.", "in_r²SCAN+rVV10": {"geometry": {"about": "A bond here is a distance within 0.4 Å of the sum of two covalent radii, or 0.3 Å with H.", "binding": "No atom of it is within bonding distance of the surface, and it has no ordinary hydrogen bond.", "pair_that_comes_nearest_to_a_bond_ang": {"adsorbate C to surface C": 2.96}, "height_of_its_lowest_C_over_the_outermost_C_ang": 2.94, "its_most_changed_bonds_free_and_adsorbed_ang": {"C–F": [[1.305, 1.309], [1.305, 1.309]]}, "largest_move_in_the_slab_but_for_H_ang": {"C": 0.06}, "shortest_distance_to_its_periodic_images_ang": 10.21}, "parts_of_the_energy_eV": {"straining_the_slab": 0.0, "straining_the_adsorbate": 0.0, "joining_the_two_in_those_shapes": -0.23}, "rVV10's_term_within_the_whole_eV": -0.15, "bader_charges_e": {"net_on_the_adsorbate's_atoms": -0.03}, "dipole_of_the_free_adsorbate_debye": 0.68, "work_function_clean_and_covered_eV": [4.29, 4.34], "vibrations": {"about": "Harmonic and unscaled. The slab is fixed. Modes against the surface are rough, and those under 100 cm⁻¹ aren't listed.", "free_per_cm": [1214, 1086, 669], "adsorbed_per_cm": [1191, 1064, 663, 160], "change_of_zero_point_energy_on_adsorption_eV": 0.02}, "other_relaxed_structures": [{"binding": "Its C is bonded to 2 C of the surface.", "closest_bonds": ["adsorbate C (which had bonds to 2 F) to surface C (which had bonds to 3 C), 1.49 Å", "adsorbate C (which had bonds to 2 F) to surface C (which had bonds to 3 C), 1.49 Å"], "energy_from_the_same_zero_eV": 0.26}], "structure": {"about": "In Å, from the slab's nearest atom, with z along the outward normal.", "cell_ang": [[12.274, 0.0, 0.0], [-6.137, 10.629, 0.0], [0.0, 0.0, 24.0]], "adsorbate": ["C -0.12 0.06 2.96", "F 1.09 0.53 3.06", "F 0.02 -1.24 3.05"], "nearest_atoms_of_the_slab": ["C 0.00 0.00 0.00", "C -1.23 -0.71 0.00", "C 0.00 1.42 0.00", "C 1.23 -0.71 0.00", "C 2.46 0.00 0.01", "C 1.23 -2.13 0.01", "C -1.23 -2.13 0.01", "C 0.00 -2.83 0.01", "C 1.23 2.13 0.01", "C 2.45 1.42 0.02", "C -2.46 0.00 0.01", "C -1.23 2.13 0.01"]}}, "orbital_levels_from_the_vacuum_eV": {"about": "An empty level within 1.2 eV of the vacuum is left out.", "r²SCAN+rVV10": {"free_adsorbate": {"highest_filled": -7.59, "lowest_empty": -3.33}}}, "runs_below": "They are those on the slab with its adsorbate, and any that ran out of memory. The references' had like inputs, and are left out with their warnings. The first steps were stopped after six on purpose, which the DFT code can call a failure.", "run_times": ["relaxations with a learned potential, and not DFT (153 atoms): 27 s on one shared H100.", "search for poses with the learned potential PET-MAD-S 1.6.0 and D3 (153 atoms): 1,452 s on 16 vCPUs (Intel Xeon).", "r²SCAN+rVV10 first steps from several poses in the DFT code, 3 runs (153 atoms): 840 to 1,358 s each on 8 vCPUs (AMD EPYC, Intel Xeon).", "r²SCAN+rVV10 relaxation, 6 runs (153 atoms): 115 to 4,885 s each on 8 vCPUs (AMD EPYC, Intel Xeon).", "r²SCAN+rVV10 forces at displaced structures, for vibrations, in the DFT code (153 atoms): 3,208 s on 8 vCPUs (Intel Xeon).", "r²SCAN+rVV10 single point, 2 runs (153 atoms): 256 to 511 s each on 8 vCPUs (Intel Xeon).", "rev-vdW-DF2 and RPBE single points (153 atoms): 289 s on 8 vCPUs (Intel Xeon)."]}